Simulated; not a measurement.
{"formula": "NaCuO2", "space_group": "C2/m", "property": "Seebeck coefficient against doping and temperature", "of": {"carriers": "holes"}, "method": {"name": "Boltzmann equation at a constant relaxation time, on r²SCAN's bands with spin–orbit coupling", "program": "The DFT code and BoltzTraP2 26.3.1", "known_error": "In our tests on 18 doped crystals with gaps under 1 eV in r²SCAN, it missed 76 measured coefficients by 24 μV/K in the median, and nine in ten by under 100."}, "notes": ["BoltzTraP2 interpolated the bands from 646 k-points that symmetry leaves distinct, and misses further points near the edges by about 1 meV.", "Each mass is that of one parabolic band with as many holes and the same conductivity or Seebeck coefficient. Those are of the holes alone, and count the undoped crystal's own among them.", "While one sign of carrier conducts, the coefficient depends on how the relaxation time changes with energy, and not on its length. The second set of values has scattering in proportion to the density of states, which in doped crystals missed measurements by more, nearly always falling short, and sometimes had the wrong sign.", "Doping only moves the Fermi level in the static crystal's bands, which is crude at 10²¹ per cm³. Phonon drag and polarons are left out, and whether the crystal can be so doped or so heated isn't calculated.", "The remaining notes are on the crystal's structure and ground state.", "In our tests on oxides and fluorides of Cu or Ag that is beyond divalent, the gap in r²SCAN was typically 45 to 65% narrower than HSE06's, which may itself be too wide."], "caution": "Some of these results are doubtful; see the notes after them.", "structure": {"cell": {"a": 6.387, "b": 2.729, "c": 6.167, "beta": 122.13}, "sites": [["Na", "2a", 0, 0, 0], ["Cu", "2d", 0, 0.5, 0.5], ["O", "4i", 0.1589, 0, 0.727]], "relaxed_in": "r²SCAN", "starting_structure": "a measured one from the Crystallography Open Database"}, "values": {"net_doping_per_cm3": [1e+18, 1e+19, 1e+20, 1e+21], "seebeck_coefficient_microvolt_per_K": {"300 K": [783, 585, 391, 214], "600 K": [749, 664, 467, 270], "900 K": [-236, 227, 485, 296]}, "seebeck_coefficient_with_scattering_by_density_of_states_microvolt_per_K": {"300 K": [649, 451, 261, 126], "600 K": [295, 603, 414, 234], "900 K": [-467, -272, 425, 277]}, "seebeck_coefficient_by_axis_microvolt_per_K": {"best conducting": {"300 K": [822, 624, 427, 236], "600 K": [779, 679, 481, 282], "900 K": [-178, 291, 497, 305]}, "second": {"300 K": [733, 535, 342, 175], "600 K": [807, 632, 435, 241], "900 K": [-590, 467, 466, 270]}, "third": {"300 K": [703, 505, 310, 137], "600 K": [-2, 578, 394, 200], "900 K": [362, -455, 305, 240]}}, "conductivity_over_relaxation_time_1e18_per_ohm_m_s": {"300 K": [0.009, 0.09, 0.9, 8.9], "600 K": [0.0092, 0.085, 0.85, 8.4], "900 K": [0.14, 0.14, 0.8, 7.8]}, "conductivity_over_relaxation_time_by_axis_1e18_per_ohm_m_s": {"best conducting": {"300 K": [0.016, 0.16, 1.6, 18], "600 K": [0.019, 0.18, 1.8, 18], "900 K": [0.28, 0.3, 1.8, 18]}, "second": {"300 K": [0.0099, 0.099, 0.96, 8.1], "600 K": [0.0069, 0.067, 0.66, 6.3], "900 K": [0.11, 0.071, 0.54, 5.2]}, "third": {"300 K": [0.0015, 0.015, 0.14, 1.0], "600 K": [0.0013, 0.0074, 0.072, 0.63], "900 K": [0.039, 0.053, 0.056, 0.46]}}, "undoped_seebeck_coefficient_microvolt_per_K": {"600 K": -413, "900 K": -284}, "undoped_seebeck_coefficient_with_scattering_by_density_of_states_microvolt_per_K": {"600 K": -707, "900 K": -474}, "undoped_seebeck_coefficient_by_axis_microvolt_per_K": {"best conducting": {"600 K": -352, "900 K": -231}, "second": {"600 K": -804, "900 K": -588}, "third": {"600 K": 357, "900 K": 316}}, "undoped_conductivity_over_relaxation_time_1e18_per_ohm_m_s": {"600 K": 0.0051, "900 K": 0.15}, "undoped_conductivity_over_relaxation_time_by_axis_1e18_per_ohm_m_s": {"best conducting": {"600 K": 0.0096, "900 K": 0.3}, "second": {"600 K": 0.0043, "900 K": 0.12}, "third": {"600 K": 0.0014, "900 K": 0.037}}, "undoped_carriers_of_each_sign_per_cm3": {"600 K": 1.4e+17, "900 K": 4.7e+18}, "fermi_level_below_the_valence_band_top_eV": {"300 K": [-0.15, -0.09, -0.03, 0.04], "600 K": [-0.38, -0.26, -0.14, -0.01], "900 K": [-0.49, -0.43, -0.26, -0.08]}, "conductivity_mass_in_electron_masses": {"300 K": [3.1, 3.1, 3.1, 3.2], "600 K": [3.3, 3.3, 3.3, 3.4], "900 K": [3.6, 3.6, 3.6, 3.6]}, "seebeck_mass_in_electron_masses": {"300 K": [9.4, 9.4, 9.7, 11], "600 K": [8.8, 8.8, 8.8, 8.6], "900 K": [7.3, 7.3, 7.3, 7.1]}, "highest_power_factor_over_relaxation_time_1e10_W_per_m_K2_s": {"300 K": 41, "600 K": 61, "900 K": 69}, "doping_at_that_power_factor_per_cm3": {"300 K": 1e+21, "600 K": 1e+21, "900 K": 1e+21}, "seebeck_coefficient_at_that_power_factor_microvolt_per_K": {"300 K": 214, "600 K": 270, "900 K": 296}, "gap_of_these_bands_eV": 0.86}, "ground_state": {"method": "r²SCAN", "program": "dft", "energy_above_hull_meV_per_atom": 0, "magnetic_order": "none"}, "notes_on_the_results": {"notes": ["The undoped crystal's own electrons and holes change the coefficient by 10 μV/K or more up to 10¹⁸ per cm³ at 600 K and up to 10¹⁹ at 900 K, and the second set's often at heavier doping and lower temperature too. Those values, of which some even have their sign reversed, hang on the gap, and on giving electrons and holes the same relaxation time. r²SCAN usually makes a gap too narrow. HSE06 gives these bands a gap of 2.52 eV.", "The bands have a gap of 0.86 eV, against a gap of 0.86 eV without spin–orbit coupling.", "Within 0.3 eV of their top, the valence bands have maxima at the zone-boundary point k = (0, 0, 0.5) (one valley) and at the zone-boundary point k = (0.5, 0.5, 0) (2 valleys, 0.06 eV lower). Here k is in the reciprocal axes of the conventional cell. Valleys with a barrier of under 15 meV between them count as one.", "The undoped values hang on the gap, and the coefficient above all on the assumption that electrons and holes have the same relaxation time. At 300 K the gap is too wide for the sums to give them.", "The values without an axis are for grains of all orientations side by side. In so low a symmetry the axes are the conductivity's principal ones, which are found anew at each doping and temperature. It can conduct under 5% as well along the third as it does at best, so the coefficient there is of little use, and a few carriers of the other sign can set it.", "The highest power factor is sought among the dopings of 10¹⁷ to 10²¹ per cm³ that give the coefficient the carriers' own sign, and leave the Fermi level within 0.5 eV of the gap. At 300, 600 and 900 K it is still rising at one of those limits."]}, "run_times": {"this_property": ["r²SCAN+SOC single point with band energies, 3 runs (4 atoms, 450 k-points): from 8 s (bands at 132 k-points) to 10 s (bands at 312 k-points) on 16 vCPUs (AMD EPYC), summing to 28 s.", "BoltzTraP2, band interpolation and Boltzmann transport (4 atoms, 3 bands, 646 irreducible k-points): 19 s on 4 vCPUs (Intel Xeon).", "BoltzTraP2, band interpolation and search for valleys (4 atoms, 3 bands, 646 irreducible k-points): 13 s on 4 vCPUs (Intel Xeon).", "Together these used 9.6 vCPU-minutes."]}}